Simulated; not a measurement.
{"formula": "FeCo", "space_group": "C2/m", "property": "magnetocrystalline anisotropy and orbital moments", "method": {"name": "r²SCAN with spin–orbit coupling, in the projected form, by second variation, summed by tetrahedra, without the spins' canting", "program": "dft", "known_error": "On 20 ferromagnetic metals in our tests, given their measured structures and orders, it had the measured easy direction for 16 and the anisotropy constant within a factor of two for 10, but another order can reverse its sign. r²SCAN has no unique form for spins that can tilt. On 60 random magnets with small cells, in the DFT code but with smearing, older PAW data and coarser k-meshes, the spin–orbit part in its multicollinear form, which we trust less, differed from the projected form's by a median of 21%, and had the other sign for 6."}, "notes": ["The anisotropy field is 2K/M, the magnetic hardness is √(K/μ₀M²), and the bound on the energy product is for a coercivity as large as that field.", "The anisotropy is for 0 K, and includes the dipolar energy. We haven't tested the orbital moments against measurements.", "An element's sites are numbered as they come in the structure.", "The remaining notes are on the crystal's structure and ground state.", "r²SCAN puts the magnetic metals Cr, Fe and Co too low in energy beside many of their compounds, so one that has been made can seem unstable, most of all where that element is among its competing phases.", "r²SCAN can give a metal moments that are too large, or that the real one lacks, and can choose the wrong order."], "values": {"anisotropy_constant_MJ_per_m3": 0.07, "anisotropy_energy_meV_per_magnetic_atom": 0.005, "easy_axis": "[1 0 −2]", "hard_axis": "[0.60 0 1]", "direction_is_clear_of_the_k_point_error": true, "anisotropy_field_T": 0.073, "magnetic_hardness_parameter": 0.12, "bound_on_the_energy_product_kJ_per_m3": 136, "spin_magnetisation_T": 2.4, "orbital_moments_μB": {"spins along [1 0 −2]": {"Fe1": 0.053, "Fe2": 0.055, "Co1": 0.073, "Co2": 0.072}, "spins along b": {"Fe1": 0.053, "Fe2": 0.053, "Co1": 0.071, "Co2": 0.073}}}, "measured": ["Measured on Fe0.5Co0.5 (alloy): magnetic anisotropy constant -0.0068 MJ/m³ (293 K, K1; composition in %).", "Measured on Fe0.5Co0.5 (alloy): magnetic anisotropy constant -0.0068 MJ/m³ (293 K, K1).", "Measured on FeCo (phase not stated): saturation magnetisation 2.45 T (Permendur, nominal 50% Co).", "Measured on CoFe (phase not stated): saturation magnetisation 2.45 T (nominal 50% Co binary alloy)."], "structure": {"cell": {"a": 8.501, "b": 4.003, "c": 4.899, "beta": 125.07}, "sites": [["Fe", "2a", 0, 0, 0], ["Fe", "4i", 0.3373, 0, 0.1717], ["Co", "2c", 0, 0, 0.5], ["Co", "4i", 0.333, 0, 0.6674]], "relaxed_in": "r²SCAN", "starting_structure": "a calculated one from the Alexandria database"}, "ground_state": {"method": "r²SCAN", "program": "dft", "energy_above_hull_meV_per_atom": 71, "magnetic_order": "ferromagnetic"}, "notes_on_the_results": {"notes": ["Spin–orbit coupling is added to the collinear state by second variation. In r²SCAN the spin moments within atomic spheres are Fe1 2.96, Fe2 2.93, Co1 2.00, Co2 2.00 μB. The magnetic atoms are taken to be those of Fe1, Fe2, Co1 and Co2.", "The easiest direction is [1 0 −2]. Spins along b cost 0.0050 meV per magnetic atom more, and along [0.60 0 1], the hardest, 0.0183. The barrier between the first two is K = 0.070 MJ/m³, to within about 0.024 from the k-points and how they are summed.", "In meV per magnetic atom, the energy along b less that along [1 0 −2] is made of +0.0060 from spin–orbit coupling in second variation with smearing, −0.0008 from removing the smearing and −0.0003 from the dipolar fields between the atoms (without a sample's shape). Half the change in each element's spin–orbit energy is Fe +0.0134, Co −0.0073. That splits what two elements cause together equally between them, and would add up to the first part if second order were exact.", "Orbital moments are means over a site's atoms, projected on orthogonalised (Löwdin) atomic orbitals, in second variation, and positive where parallel to the atom's spin.", "The dipolar part is summed over the spin density of the run without spin–orbit coupling. It leaves out each atom's field on itself, taking an atom to be all the points that lie nearest to it.", "In its projected form, r²SCAN sees the spin density only along the direction that is being tested, so a tilt of the spins away from that direction has no exchange field. Symmetry lets the spins cant when they lie along some of these directions. The projected form leaves out the energy of that canting, which can exceed the whole anisotropy, and reverse its sign.", "The finest k-mesh has 4,800 points. The directions' energies are summed on it by tetrahedra, which have no smearing but converge more slowly with the k-mesh. The density, the spin and orbital moments and the elements' shares have a Gaussian smearing of 0.1 eV. The PAW data and the cutoff, of 561 eV, are the defaults of the DFT code.", "The remaining notes are on the crystal's structure and ground state.", "The crystal lies 71 meV per atom above another structure of this formula, a measured one (COD 9004229) in space group Pm-3m."]}, "run_times": {"this_property": ["r²SCAN single point (6 atoms, 600 k-points, spin-polarised): 27 s on 4 vCPUs (Intel Xeon).", "NumPy and SciPy, dipolar sum over the spin density: 3 s on 4 vCPUs (Intel Xeon).", "r²SCAN single point with force-theorem magnetic anisotropy, continued from the converged state (6 atoms, 600 k-points, 4,800-point k-mesh for the non-self-consistent bands, spin-polarised): 4.7 min on 4 vCPUs (Intel Xeon).", "Together these used 21 vCPU-minutes."]}}